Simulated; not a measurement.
{"formula": "LaFeRuGe2", "space_group": "I-4m2", "property": "relaxed structure and formation energy", "method": {"name": "r²SCAN", "program": "dft", "known_error": "On magnetic metals in our tests, it missed measured formation enthalpies by 0.08 eV per atom and volumes by 2% on average. Its competing phases and elements may have used any of our builds. Put on one zero, their energies agreed within 0.13 meV per atom in nine of ten, but about one magnetic run in fifty ended in another state."}, "notes": ["A learned potential took the relaxation's first steps, and DFT finished it. No distortion of lower symmetry was looked for, except any that an order of spins or orbitals brings, so the crystal may be unstable against one.", "The hull is built from a list of measured and predicted phases of these elements, in the same method. Most of those were relaxed by a learned potential and then loosely by DFT, which in a few left the potential's cell as it was.", "In our tests the cohesive energies of 22 transition metals missed by 0.4 eV per atom on average, and a compound carries its elements' errors in proportion.", "The states at the Fermi level are averaged over about 0.1 eV.", "Our list of phases has no other structure of this formula, so none was compared.", "r²SCAN puts the magnetic metals Cr, Fe and Co too low in energy beside many of their compounds, so one that has been made can seem unstable, most of all where that element is among its competing phases. In our tests, the formation energies of CoSb, Co₂P, Zr₂Co, HfCo₂, FeGe, FeSi and Cr₃Si lay about 0.1 to 0.2 eV per atom above measured ones, but those of Pt's alloys with Cr or Fe (CrPt₃, FePt, FePt₃ and Fe₃Pt) lay about as far below.", "r²SCAN can give a metal moments that are too large, or that the real one lacks, and can choose the wrong order."], "caution": "Some of these results are doubtful; see the notes after them.", "structure": {"cell": {"a": 4.105, "c": 10.953}, "sites": [["La", "2a", 0, 0, 0], ["Fe", "2c", 0, 0.5, 0.25], ["Ru", "2d", 0, 0.5, 0.75], ["Ge", "4e", 0, 0, 0.3741]], "relaxed_in": "r²SCAN", "before_relaxation": {"source": "a calculated one from the Alexandria database", "space_group": "I-4m2", "cell": {"a": 4.231, "c": 10.206}, "sites": [["La", "2a", 0, 0, 0], ["Fe", "2c", 0, 0.5, 0.25], ["Ru", "2d", 0, 0.5, 0.75], ["Ge", "4e", 0, 0, 0.3637]]}}, "values": {"formation_energy_eV_per_atom": -0.56, "energy_above_hull_meV_per_atom": 51, "cohesive_energy_eV_per_atom": 5.09, "band_gap_eV": 0.0, "states_at_fermi_level_per_eV_per_atom": 0.5, "unenhanced_sommerfeld_coefficient_mJ_per_K2_per_mol_of_atoms": 1.17, "density_g_per_cm3": 7.94, "volume_Å3_per_atom": 18.45, "magnetic_order": "antiferromagnetic", "kind_of_order_is_decided_in_this_method": true, "net_moment_μB_per_formula_unit": 0.0, "dimensions_of_bonding": 3, "is_polar": false, "nearest_neighbours_Å": {"Fe–Ge": 2.46, "Ru–Ge": 2.46, "La–Ge": 3.21}, "neighbours": {"La": "8 Ge at 3.21 Å, 4 Fe at 3.42 Å and 4 Ru at 3.42 Å", "Fe": "4 Ge at 2.46 Å, 4 Ru at 2.90 Å and 4 La at 3.42 Å", "Ru": "4 Ge at 2.46 Å, 4 Fe at 2.90 Å and 4 La at 3.42 Å", "Ge": "2 Fe at 2.46 Å, 2 Ru at 2.46 Å, 1 Ge at 2.76 Å and 4 La at 3.21 Å"}, "lowest_mixture_of_other_formulas": [{"formula": "LaRu2Ge2", "space_group": "I4/mmm", "share_of_atoms": 0.476, "formation_energy_eV_per_atom": -0.738, "structure_is_from": "the Materials Project"}, {"formula": "La3Ge5", "space_group": "Fdd2", "share_of_atoms": 0.254, "formation_energy_eV_per_atom": -0.855, "structure_is_from": "the Materials Project"}, {"formula": "Fe9Ge", "space_group": "C2/m", "share_of_atoms": 0.222, "formation_energy_eV_per_atom": -0.05, "structure_is_by_analogy": true}, {"formula": "LaRuGe3", "space_group": "I4mm", "share_of_atoms": 0.048, "formation_energy_eV_per_atom": -0.658, "structure_is_from": "the Materials Project"}], "energy_above_that_mixture_meV_per_atom": 51}, "notes_on_the_results": {"notes": ["The formation energy is relative to double hcp La, ferromagnetic bcc Fe, hcp Ru and diamond Ge.", "In its magnetic order, a distortion strains the crystal by up to 0.4%, which is averaged out in the structure that is given."]}, "run_times": {"relaxation_and_ground_state": ["The learned potential PET-OMat, first guess at the structure, which DFT may not use (5 atoms): 8 s on 4 vCPUs (Intel Xeon).", "r²SCAN single point, 10 runs: from 8 s (5 atoms, 512 k-points, light settings) to 38 s (10 atoms, 256 k-points, spin-polarised, light settings) on 4 vCPUs (AMD EPYC), summing to 3.8 min.", "r²SCAN single point, 4 runs (10 atoms, spin-polarised): from 16 s (288 k-points, light settings) to 36 s (540 k-points) on 16 vCPUs (AMD EPYC), summing to 90 s.", "r²SCAN relaxation, 4 runs (5 atoms, 400 k-points): from 12 s (2 steps) to 38 s (spin-polarised, 7 steps) on 4 vCPUs (AMD EPYC), summing to 88 s.", "r²SCAN relaxation (10 atoms, 240 k-points, spin-polarised, 5 steps): 39 s on 16 vCPUs (AMD EPYC).", "r²SCAN single point with band energies (10 atoms, 540 k-points, bands at 314 k-points, spin-polarised): 63 s on 16 vCPUs (AMD EPYC).", "Together these used 73 vCPU-minutes."]}}